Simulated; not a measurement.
{"about": "The threshold displacement energy is the least kinetic energy that one atom of a crystal has to be given for a defect to be left behind. It decides which ions and electrons damage the crystal in plasma etching, ion implantation and electron microscopy, and it depends strongly on the direction of the kick.", "case": "Te, bonded to 3 Sb, in Sb2Te3 (tetradymite structure), kicked in one direction (about 3° off [1 1 −2 0], 42° from pointing at a bonded neighbour)", "series": ["Displacing Te, bonded to 3 Sb, in Sb2Te3 (tetradymite structure), as the kick's direction (indexed in hexagonal axes) changes", "Displacing an atom X, bonded to 3 A, in crystals A2X3 of the tetradymite structure, with the kick's direction fixed (about 3° off [1 1 −2 0], 42° from pointing at a bonded neighbour), as the crystal changes"], "method": "Born–Oppenheimer molecular dynamics in r²SCAN, in VASP (plane waves to 300 eV, the PAW files Sb, Te, one mean-value k-point, no spin, and Gaussian smearing of 0.1 eV), in a cell of 140 atoms at the lattice constants of r²SCAN+rVV10. One atom of the relaxed crystal is given the kick, and our own velocity Verlet integrator moves the atoms on VASP's forces. Friction on the half of the atoms that lie farthest from the kick stands in for the rest of the crystal. A trajectory ends once every atom is back on a site of its own element, though not necessarily its first one, or once the damage has stopped changing. What is left is then relaxed, and counts as damage if an atom is still out of place and the cell lies over 0.5 eV above the perfect one. The kick is raised in strides of 20%, or more while no atom gets far, and the first stride that leaves damage is halved. Where an atom first went over 1.8 bonds and came back, at under two thirds of the threshold, the kicks 9.5% on either side are tried too. In this direction the damage was watched three times as long as in others, since that of one kick had healed, or seemed to change, after the usual time. This is the bulk crystal, in which the next layer stops an atom that would leave a monolayer.", "limits": "The nuclei are classical and start at rest, with no thermal or zero-point motion, which would blur the threshold. The electrons stay in their lowest state without spin, so excited states and doping play no part. The cell as a whole is neutral, though a vacancy and an interstitial in it can take opposite charges. Damage counts as lasting if it's still there at the end, however small the barrier to its healing, so much of it may not survive at room temperature. A stronger kick doesn't always leave more damage, and a narrow window of damage can be missed between the kicks that were tried, or below them.", "tests_of_the_method": "The cell's size, the friction and the rules for ending a trajectory were tested without DFT, on 180 thresholds in eight classical models of Si, diamond, SiC, GaN, CdTe, quartz and MgO, against longer runs in cells of about 4,000 atoms with no friction, and with the damage relaxed in both. Of the thresholds for any damage, 60% were the same and 86% within 20%, but 8% differed by over a factor of 1.5, and those for a vacancy and an interstitial did about as well. In the same models a search in steps of 9.5% found a lower window of damage in a tenth of the cases, a median 30% lower. The PAW files' errors at short range are from two free atoms' energy in r²SCAN, in VASP at 400 eV, less that with all electrons, in PySCF. Of 24 relaxed vacancy–interstitial pairs that were drawn at random (in Al2O3, AlN, GaAs, Ge, MgO, Si3N4, SiC, SiGe, SiO2), and run for 0.5 ps at about 250 K, 24 lasted. ", "lab_check": "In crystals of this sort these thresholds haven't been checked against measurements. In oxides, the same method's least thresholds for O came out 60% and 72% under two measured ones.", "crystal_in_r²SCAN": {"name": "Sb2Te3 (tetradymite structure)", "axes_in_which_directions_are_indexed_Å": {"a": [4.286, 0.0, 0.0], "b": [-2.143, 3.712, 0.0], "c": [0.0, 0.0, 31.085]}, "volume_per_atom_Å³": 32.96, "masses_Da": {"Sb": 121.76, "Te": 127.6}, "shortest_distance_between_the_supercell's_images_Å": 17.2, "the_struck_atom's_bonds_Å": {"Sb": [2.99, 3.0, 3.01]}, "note": "The cell, and so its axes and volume, are r²SCAN+rVV10's.", "the_struck_atom's_Bader_charge": -0.34, "mean_Bader_charges": {"Sb": 0.59, "Te": -0.39}}, "direction": {"name": "about 3° off [1 1 −2 0], 42° from pointing at a bonded neighbour", "unit_vector": [0.458, 0.889, 0.022], "atoms_near_its_line": [{"element": "Sb", "ahead_Å": 2.23, "aside_Å": 2.0}, {"element": "Te", "ahead_Å": 4.28, "aside_Å": 0.23}]}, "threshold_displacement_energy_in_r²SCAN": {"for_any_lasting_damage": {"eV": 12.5, "between_eV": [11.9, 13.1]}, "for_a_vacancy_and_an_interstitial": {"eV": 12.5, "between_eV": [11.9, 13.1]}, "about": "Each is the middle of the two kicks that it lies between. The second needs an empty site: one that is left over when as many sites as possible are each given an atom of their own, within 0.8 of their shortest bond, or 0.65 for an atom of another element that has a nearer site. The second is usually sought up to three times the first, or 153 eV. The first also counts switched bonds and swapped atoms, if they cost over 0.5 eV. Either counts damage among any of the crystal's elements, and not only the struck one."}, "kicks_tried_in_r²SCAN": [{"kick_eV": 6.91, "outcome": "no damage: the crystal healed", "farthest_move_of_the_struck_atom_Å": 2.45, "most_kinetic_energy_of_another_atom_eV": 1.1, "fs": 544, "steps": 83, "drift_in_energy_as_percent_of_the_kick": 0.2}, {"kick_eV": 8.29, "outcome": "no damage: the crystal healed", "farthest_move_of_the_struck_atom_Å": 3.17, "most_kinetic_energy_of_another_atom_eV": 1.4, "fs": 931, "steps": 135, "drift_in_energy_as_percent_of_the_kick": -0.2}, {"kick_eV": 9.95, "outcome": "no damage: the crystal healed", "farthest_move_of_the_struck_atom_Å": 3.65, "most_kinetic_energy_of_another_atom_eV": 2.3, "fs": 972, "steps": 143, "drift_in_energy_as_percent_of_the_kick": -0.2}, {"kick_eV": 11.9, "outcome": "no damage: the crystal healed", "farthest_move_of_the_struck_atom_Å": 3.93, "most_kinetic_energy_of_another_atom_eV": 3.5, "fs": 1944, "steps": 276, "drift_in_energy_as_percent_of_the_kick": 0.2}, {"kick_eV": 13.1, "outcome": "damage (empty sites: 1 Te; atoms between sites or sharing one: 2 Te)", "farthest_move_of_the_struck_atom_Å": 4.27, "most_kinetic_energy_of_another_atom_eV": 4.2, "stored_energy_eV": 3.34, "fs": 2312, "steps": 327, "drift_in_energy_as_percent_of_the_kick": -0.7}, {"kick_eV": 14.3, "outcome": "damage (empty sites: 1 Te; atoms between sites or sharing one: 2 Te)", "farthest_move_of_the_struck_atom_Å": 4.35, "most_kinetic_energy_of_another_atom_eV": 5.0, "stored_energy_eV": 3.34, "fs": 1909, "steps": 275, "drift_in_energy_as_percent_of_the_kick": -0.6}], "course_of_the_weakest_damaging_kick_in_r²SCAN": {"kick_eV": 13.1, "columns": ["fs", "the struck atom's distance from its site, Å", "its kinetic energy, eV", "the cell's potential energy, eV"], "rows": [[7.72, 0.34, 12.87, 0.23], [10.27, 0.46, 12.67, 0.42], [15.44, 0.68, 12.08, 1.0], [23.48, 1.01, 10.67, 2.31], [35.16, 1.45, 8.59, 3.71], [51.51, 1.99, 6.51, 4.47], [78.31, 2.52, 1.94, 5.64], [120.99, 2.86, 0.51, 7.17], [174.77, 3.2, 0.26, 8.62], [264.77, 3.82, 0.41, 8.4], [392.27, 3.97, 0.22, 7.03], [587.27, 3.77, 0.07, 6.42], [879.77, 4.11, 0.14, 5.73], [1322.27, 3.95, 0.04, 4.79], [1982.27, 3.98, 0.0, 4.23]], "highest_potential_energy": {"eV": 9.07, "as_percent_of_the_kick": 69, "fs": 212.3, "the_struck_atom's_distance_from_its_site_Å": 3.43}, "most_kinetic_energy_of_another_atom": {"element": "Te", "eV": 4.23, "fs": 87.6}, "closest_approaches_Å": {"Sb–Sb": 3.07, "Sb–Te": 2.32, "Te–Te": 2.23}, "error_of_the_PAW_files_for_two_free_atoms_that_close_as_percent_of_the_kick": {"Sb–Te": 0.0, "Te–Te": -0.1}}, "what_it_leaves_in_r²SCAN": {"kick_eV": 13.1, "the_struck_atom_ends": "on another site of its own element, 4.1 Å from its start", "empty_sites": [{"element": "Te", "from_the_struck_atom's_site_Å": 0.0}], "atoms_out_of_place": 2, "those_atoms": [{"atom": "another Te (number 68)", "moved_Å": 3.66, "nearest_site": "Te", "from_that_site_Å": 1.65, "from_the_nearest_empty_site_or_its_periodic_image_Å": 7.79, "shares_that_site_with_number": 103, "neighbours_Å": [["Te", 2.74], ["Sb", 2.83], ["Te", 3.12], ["Te", 3.23]]}, {"atom": "another Te (number 103)", "moved_Å": 1.19, "nearest_site": "Te", "from_that_site_Å": 1.19, "from_the_nearest_empty_site_or_its_periodic_image_Å": 9.52, "shares_that_site_with_number": 68, "neighbours_Å": [["Te", 2.74], ["Sb", 2.94], ["Sb", 3.03], ["Te", 3.39], ["Te", 3.41]]}], "atoms_that_took_a_like_atom's_site": 1, "stored_energy_eV": 3.34, "stored_as_percent_of_the_kick": 26}, "energies_by_method": {"about": "Single points in VASP, without spin, on the r²SCAN structures from the kick of 13.1 eV, each less the perfect cell's energy in the same method. They show how far the methods agree on the energies behind the threshold, and aren't thresholds themselves.", "potential_energy_of_its_highest_frame": {"r²SCAN": {"eV": 9.07}, "PBEsol": {"eV": 7.97, "percent_over_r²SCAN": -12.2}, "RPBE": {"eV": 8.72, "percent_over_r²SCAN": -3.9}, "HSE06": {"eV": 8.52, "percent_over_r²SCAN": -6.1}, "with_other_settings": {"r²SCAN on four k-points": {"eV": 8.98, "percent_over_r²SCAN": -1.0}}, "the_methods_agree_on_its_sign": true}, "energy_stored_in_the_relaxed_damage": {"r²SCAN": {"eV": 3.34}, "PBEsol": {"eV": 2.84, "percent_over_r²SCAN": -15.2}, "RPBE": {"eV": 3.21, "percent_over_r²SCAN": -4.0}, "HSE06": {"eV": 2.97, "percent_over_r²SCAN": -11.2}, "with_other_settings": {"r²SCAN on four k-points": {"eV": 3.3, "percent_over_r²SCAN": -1.3}}, "the_methods_agree_on_its_sign": true}, "spin": "In r²SCAN, a start from parallel moments on the atoms around the damage finds no lower state with spin."}, "projectiles_from_r²SCAN's_threshold_for_any_damage": {"about": "The least energy with which each could hand a free atom of this element 12.5 eV, in one head-on collision. These aren't a real ion's thresholds: it loses energy on its way in and pushes on several atoms at once, but in a compound can hand on more by way of another element's atom.", "ions_eV": {"H": 402.0, "He": 106.0, "B": 43.4, "F": 27.7, "Ar": 17.2, "As": 13.4, "Xe": 12.5}, "electron_keV": 491.0}, "structures": {"about": "Lengths are in Å, positions are Cartesian, and atoms are counted from 0.", "primitive_cell": {"symbols": ["Sb", "Sb", "Te", "Te", "Te"], "cell": [[2.1429, 1.2372, 10.3616], [-2.1429, 1.2372, 10.3616], [0.0, -2.4744, 10.3616]], "positions": [[0.0, 0.0, 12.3389], [0.0, 0.0, 18.7458], [0.0, 0.0, 0.0], [0.0, 0.0, 6.6796], [0.0, 0.0, 24.4051]]}, "struck_atom_of_the_primitive_cell": 3, "supercell_in_primitive_vectors": [[-4, 1, 2], [0, 3, -4], [0, -4, 3]], "struck_atom_of_the_supercell": {"number": 3, "starts_at": [-2.148, -13.604, -14.039]}, "supercell_after_the_kick_of_13.1_eV": {"symbols": ["Sb", "Sb", "Te", "Te", "Te", "Sb", "Sb", "Te", "Te", "Te", "Sb", "Sb", "Te", "Te", "Te", "Sb", "Sb", "Te", "Te", "Te", "Sb", "Sb", "Te", "Te", "Te", "Sb", "Sb", "Te", "Te", "Te", "Sb", "Sb", "Te", "Te", "Te", "Sb", "Sb", "Te", "Te", "Te", "Sb", "Sb", "Te", "Te", "Te", "Sb", "Sb", "Te", "Te", "Te", "Sb", "Sb", "Te", "Te", "Te", "Sb", "Sb", "Te", "Te", "Te", "Sb", "Sb", "Te", "Te", "Te", "Sb", "Sb", "Te", "Te", "Te", "Sb", "Sb", "Te", "Te", "Te", "Sb", "Sb", "Te", "Te", "Te", "Sb", "Sb", "Te", "Te", "Te", "Sb", "Sb", "Te", "Te", "Te", "Sb", "Sb", "Te", "Te", "Te", "Sb", "Sb", "Te", "Te", "Te", "Sb", "Sb", "Te", "Te", "Te", "Sb", "Sb", "Te", "Te", "Te", "Sb", "Sb", "Te", "Te", "Te", "Sb", "Sb", "Te", "Te", "Te", "Sb", "Sb", "Te", "Te", "Te", "Sb", "Sb", "Te", "Te", "Te", "Sb", "Sb", "Te", "Te", "Te", "Sb", "Sb", "Te", "Te", "Te"], "cell": [[-10.7144, -8.6604, -10.3616], [-6.4286, 13.6091, -10.3616], [8.5715, -12.3719, -10.3616]], "positions": [[-2.17, -13.6, -8.38], [-2.08, -13.63, -1.94], [-2.1, -13.63, -20.7], [-0.12, -10.02, -13.96], [-2.14, -13.61, 3.68], [-4.32, -9.93, -8.29], [-4.28, -9.91, -2.03], [-4.26, -9.89, -20.72], [-4.22, -9.99, -14.04], [-4.25, -9.85, 3.64], [-6.43, -6.28, -8.33], [-6.5, -6.11, -2.03], [-6.44, -6.1, -20.7], [-6.43, -6.26, -13.98], [-6.42, -6.15, 3.63], [-6.47, -8.63, 1.98], [-6.57, -8.86, 8.49], [-6.51, -8.76, -10.25], [-6.44, -8.63, -3.7], [-6.42, -8.7, 14.09], [-8.54, -2.51, -8.32], [-8.7, -2.26, -2.07], [-8.59, -2.45, -20.73], [-8.51, -2.52, -14.03], [-8.57, -2.46, 3.71], [-8.6, -4.93, 1.99], [-8.55, -5.01, 8.41], [-8.52, -5.0, -10.31], [-8.65, -4.85, -3.7], [-8.55, -4.98, 14.08], [-10.69, 1.25, -8.38], [-10.58, 0.69, -2.16], [-10.67, 1.26, -20.74], [-10.69, 1.2, -14.04], [-10.71, 1.2, 3.74], [-2.15, -6.29, -8.45], [-2.2, -6.19, -2.05], [-2.2, -6.17, -20.82], [-2.43, -6.3, -13.89], [-2.24, -6.06, 3.35], [-2.2, -8.61, 1.84], [-2.39, -8.85, 8.5], [-2.28, -8.8, -10.21], [-2.15, -8.67, -3.73], [-2.13, -8.68, 14.05], [-4.26, -2.53, -8.36], [-4.35, -2.45, -2.03], [-4.42, -2.38, -20.85], [-4.27, -2.54, -14.03], [-4.34, -2.5, 3.6], [-4.42, -4.88, 1.72], [-4.29, -4.99, 8.45], [-4.32, -5.03, -10.31], [-4.34, -4.93, -3.73], [-4.28, -4.97, 14.03], [-6.41, 1.23, -8.41], [-6.42, 1.25, -1.99], [-6.45, 1.27, -20.75], [-6.41, 1.19, -14.05], [-6.41, 1.25, 3.7], [-6.46, -1.21, 2.03], [-6.43, -1.3, 8.38], [-6.42, -1.27, -10.37], [-6.5, -1.18, -3.73], [-6.43, -1.22, 14.02], [-8.58, 2.5, 2.03], [-8.57, 2.43, 8.35], [-8.57, 2.46, -10.42], [-7.97, 6.04, -4.24], [-8.6, 2.49, 13.95], [2.1, -8.69, 1.92], [2.34, -8.76, 8.51], [2.13, -8.65, -10.36], [2.14, -8.67, -3.71], [2.17, -8.68, 14.04], [-0.03, -2.53, -8.4], [0.01, -2.47, -2.07], [-0.05, -2.43, -20.83], [0.03, -2.54, -13.97], [-0.12, -2.56, 3.65], [-0.02, -4.89, 1.75], [0.19, -4.85, 8.46], [0.01, -5.0, -10.34], [-0.03, -4.93, -3.74], [0.02, -4.94, 14.04], [-2.13, 1.24, -8.41], [-2.13, 1.2, -1.95], [-2.17, 1.24, -20.76], [-2.14, 1.18, -14.08], [-2.15, 1.2, 3.69], [-2.17, -1.22, 1.94], [-2.12, -1.27, 8.33], [-2.14, -1.27, -10.36], [-2.17, -1.21, -3.71], [-2.15, -1.23, 14.02], [-4.27, 2.48, 1.95], [-4.29, 2.4, 8.32], [-4.29, 2.43, -10.42], [-4.26, 2.51, -3.67], [-4.32, 2.48, 14.0], [-6.41, 6.2, 1.99], [-6.47, 6.2, 8.3], [-6.43, 6.19, -10.46], [-5.33, 6.62, -3.84], [-6.38, 6.21, 13.79], [6.45, -8.66, 1.95], [6.56, -8.71, 8.42], [6.53, -8.71, -10.29], [6.41, -8.65, -3.68], [6.46, -8.66, 14.09], [4.31, -4.89, 1.84], [4.4, -4.95, 8.47], [4.34, -4.95, -10.29], [4.31, -4.97, -3.73], [4.35, -4.95, 14.06], [2.1, -1.3, 2.06], [2.18, -1.14, 8.41], [2.17, -1.22, -10.34], [2.16, -1.23, -3.72], [2.15, -1.21, 14.04], [0.04, 2.42, 2.05], [-0.01, 2.52, 8.36], [-0.01, 2.46, -10.38], [0.03, 2.45, -3.66], [0.0, 2.49, 14.04], [-0.02, 0.01, 12.34], [-0.01, -0.03, 18.78], [-0.02, -0.02, 0.02], [0.0, 0.01, 6.68], [-0.02, -0.07, 24.49], [-2.09, 6.18, 2.02], [-2.23, 6.15, 8.48], [-2.11, 6.19, -10.48], [-1.97, 6.14, -3.59], [-2.17, 6.19, 13.99], [-4.27, 9.9, 1.98], [-4.23, 9.85, 8.27], [-4.28, 9.94, -10.43], [-4.22, 10.04, -3.59], [-4.38, 9.78, 14.09]]}}, "run_times": ["r²SCAN+rVV10 relaxation of the crystal's own cell in VASP (5 atoms): 5,179 s on 16 vCPUs (AMD EPYC).", "r²SCAN relaxation in VASP (140 atoms): 598 s on 32 vCPUs (AMD EPYC).", "a leg of a r²SCAN trajectory in VASP, 20 runs (140 atoms): 245 to 3,710 s each on 32 vCPUs (AMD EPYC, Intel Xeon).", "r²SCAN relaxation after a trajectory, in VASP, 2 runs (140 atoms): 356 to 711 s each on 32 vCPUs (AMD EPYC, Intel Xeon).", "single points in VASP (r²SCAN, PBEsol, RPBE), 3 runs (140 atoms): 188 to 307 s each on 32 vCPUs (AMD EPYC, Intel Xeon).", "single point in VASP (r²SCAN), 4 runs (140 atoms): 334 to 940 s each on 32 vCPUs (AMD EPYC, Intel Xeon).", "single points in VASP (r²SCAN, HSE06), 3 runs (140 atoms): 2,599 to 4,995 s each on 32 vCPUs (AMD EPYC, Intel Xeon).", "r²SCAN single point in VASP, with Bader's charges by critic2 (140 atoms): 302 s on 32 vCPUs (Intel Xeon)."]}